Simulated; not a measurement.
{"formula": "Zr5SnSb3", "space_group": "P6_3/mcm", "property": "electric field gradients and quadrupole couplings", "method": {"name": "r²SCAN", "program": "dft", "known_error": "In our tests on 74 crystals, 83 quadrupole couplings of various elements lay typically 10% from the measured ones, and within 25% four times in five, though small ones can be far off."}, "notes": ["The gradients are for atoms at rest. Vzz is the tensor's principal value of largest size. A coupling is the size of eQVzz/h, for the isotope's tabulated quadrupole moment Q (Stone, IAEA, INDC(NDS)-0833, 2021). A site's number counts its element's sites in the structure's order.", "Spin–orbit coupling is left out, which can move the gradients at and beside Sn and Sb. In our tests it moved some heavy elements' by next to nothing, and Bi's in Bi₂Se₃ by over half."], "caution": "Some of these results are doubtful; see the notes after them.", "structure": {"cell": {"a": 8.817, "c": 5.913}, "sites": [["Zr", "4d", "1/3", "2/3", 0], ["Zr", "6g", 0.2813, 0, 0.25], ["Sn", "2b", 0, 0, 0], ["Sb", "6g", 0.612, 0, 0.25]], "relaxed_in": "r²SCAN", "starting_structure": "a calculated one from the Open Quantum Materials Database"}, "values": {"sites": {"Zr1": {"Vzz_1e21_V_per_m2": -2.1, "asymmetry": 0.0, "isotope": "91Zr", "quadrupole_coupling_size_MHz": 8.94, "highest_NQR_line_MHz": 2.68}, "Zr2": {"Vzz_1e21_V_per_m2": -3.74, "asymmetry": 0.6, "isotope": "91Zr", "quadrupole_coupling_size_MHz": 15.9, "highest_NQR_line_MHz": 4.5}, "Sn": {"Vzz_1e21_V_per_m2": 17.6, "asymmetry": 0.0}, "Sb": {"Vzz_1e21_V_per_m2": 2.04, "asymmetry": 0.12, "Vzz_axis": "along c", "isotope": "121Sb", "quadrupole_coupling_size_MHz": 26.8, "highest_NQR_line_MHz": 8.0}}}, "ground_state": {"method": "r²SCAN", "program": "dft", "energy_above_hull_meV_per_atom": 33, "magnetic_order": "none"}, "notes_on_the_results": {"notes": ["By Löwdin's projections, Sb's p orbital along the axis of Vzz holds 1.21 electrons, and the two across it 1.22 each on average. These counts move charge from anions to cations, so they compare only between sites with like neighbours, and to about 0.03 electron. In our tests an imbalance of under 0.2 electron followed the gradient poorly.", "At Zr1, Zr2 and Sn, a coarser mesh of k-points may change the gradient by up to a quarter, or by 0.04 × 10²¹ V/m² where it is small."]}, "run_times": {"this_property": ["r²SCAN single point with electric field gradients, 2 runs (18 atoms): 13 s (324 k-points) and 16 s (704 k-points) on 16 vCPUs (AMD EPYC).", "r²SCAN single point (18 atoms, 324 k-points): 19 s on 16 vCPUs (AMD EPYC).", "Together these used 13 vCPU-minutes."]}}